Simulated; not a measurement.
{"formula": "KPdPuSe3", "space_group": "Cmcm", "property": "magnetic ground state among collinear orders", "method": {"name": "r²SCAN+rVV10", "program": "dft", "known_error": "On compounds of Ce, Yb and the actinides in our tests, it told rightly whether a magnet has a net moment or is an antiferromagnet in 29 of 41, and gave moments to 30 of 43 that have no magnetic order."}, "notes": ["The moments are spins alone, and a site's is that within a sphere whose radius is about 0.4 of its atom's shortest bond.", "A label such as Se1 counts that element's sites, in the structure's order.", "The values with spin–orbit coupling rest on a further run, with no atom moved and the spins started along c. All the others leave it out. A small change in an actinide's spin doesn't show that the coupling matters little.", "A partly filled 5f shell has several states in r²SCAN, and a calculation can end in one that is up to 0.1 eV per atom above the lowest, with another gap and another ranking of the magnetic orders.", "The moments on plutonium are the spins alone, without the orbital moment, which opposes the spin and is usually as large or larger. The real moments on plutonium, and their order, may be quite different, or they may vanish. With five 5f electrons plutonium's real moment is about 1 μB at most, and with six it is zero, so a larger spin here doesn't mean a larger real moment.", "r²SCAN puts the filled 5f levels of plutonium too high and the empty ones too low, which can close a gap.", "r²SCAN+rVV10 can give a metal moments that are too large, or that the real one lacks, and can choose the wrong order."], "caution": "Some of these results are doubtful; see the notes after them.", "structure": {"cell": {"a": 4.015, "b": 14.55, "c": 10.595}, "sites": [["K", "4c", 0, 0.251, 0.25], ["Pd", "4c", 0, 0.5345, 0.25], ["Pu", "4a", 0, 0, 0], ["Se", "4c", 0, 0.9312, 0.25], ["Se", "8f", 0, 0.3671, 0.5514]], "relaxed_in": "r²SCAN+rVV10", "starting_structure": "a calculated one from the Alexandria database"}, "values": {"magnetic_order": "antiferromagnetic", "kind_of_order_is_decided_in_this_method": true, "net_moment_μB_per_formula_unit": 0.0, "site_moments_μB": {"Pd": [0.41, -0.41], "Pu": [4.29, -4.29], "Se1": [0.17, -0.17], "Se2": [0.16, -0.16]}, "with_spin_orbit": {"sizes_of_spin_moments_μB": {"Pd": 0.27, "Pu": 4.09}}, "without_it_on_the_same_k_points": {"sizes_of_spin_moments_μB": {"Pd": 0.32, "Pu": 4.3}}, "list_of_orders": [{"order": "the ground state's order (spins opposed in all of the Pd–Pu pairs at 3.36 Å, none of the Pu–Pu pairs at 4.02 Å, none at 5.30 Å and none of the Pd–Pu pairs at 7.27 Å)", "energy_meV_per_magnetic_atom": -6.3}, {"order": "Pd opposed to Pu (spins opposed in all of the Pd–Pu pairs at 3.36 Å, none of the Pu–Pu pairs at 4.02 Å, none at 5.30 Å and all of the Pd–Pu pairs at 7.27 Å)", "energy_meV_per_magnetic_atom": 0}, {"order": "spins opposed in all of the Pu–Pu pairs at 4.02 Å and none at 5.30 Å (no moment on Pd)", "energy_meV_per_magnetic_atom": 22}]}, "ground_state": {"method": "r²SCAN+rVV10", "program": "dft", "energy_above_hull_meV_per_atom": 75}, "notes_on_the_results": {"notes": ["By their coarse meshes of k-points, the list's energies can be several meV off.", "Spins are parallel out to 6.65 Å, and opposed in all of the Pu–Pu pairs at 7.55 Å and in none at 8.03 Å. The spins form alternating (010) layers, 7.3 Å apart.", "This is the lowest state found from 11 collinear starts. The list's distances and energies, per Pu, are from rougher runs with fewer k-points, on the structure relaxed from parallel spins. With the full k-points, and relaxed only where that promised a gain, this state lies 7.5 meV per Pu below the state that parallel spins led to. Relaxing this order promised next to no gain, so its structure is the one to which the parallel start relaxed. Some spins of a parallel start turned over by themselves, so there is no relaxed parallel state to compare with. The list leaves out further states, from +34 up.", "Spin–orbit coupling takes the ground state's density of states at the Fermi level from 0.42 to 0.56 per eV per atom."]}}